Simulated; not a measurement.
{"material": "amorphous As₈Te₈₄Se₈", "family": "selector and phase-change alloys", "design": {"base": "Te", "second": "Se", "second_percent": 8, "third": "As", "third_percent": 8, "fourth": null, "fourth_percent": 0}, "nominal_atomic_percent": {"As": 8.0, "Se": 8.0, "Te": 84.0}, "method": "One cell of this glass, which learned potentials quenched from the melt and DFT then relaxed. One cell's values scatter about the glass's. The melts were cooled under a load, which was chosen to bring six trial glasses near their measured densities. So fast a quench leaves more disorder than a real glass has, and the composition may really crystallise or unmix. VASP then calculated the cells in r²SCAN+rVV10 at one k-point, without spin. A cell counts as relaxed if no force is over 0.15 eV/Å. A learned potential proposes how the ions follow a strain or a field, and directions in which it slides are pinned. That can leave one cell's modulus a fifth too high. The moduli are Voigt's averages, an upper bound. Neighbours are counted within 0.4 Å of the sum of their covalent radii but not across four-membered rings, and their means are over the atoms. The mean bond length averages each kind of bond's median. The formation energy is from the elements' crystals and molecules, whose runs had their own cutoff and k-meshes, with no correction. The electrons' responses are plain r²SCAN's. The spectrum is of independent electrons on a finer mesh, with the empty bands raised by HSE06's shift. Tauc's line is fitted where α is 100,000 to 400,000 per cm. The index is at 1550 nm, from that spectrum alone. The index leaves out the defects' absorption, below the Tauc gap or under 0.25 eV in r²SCAN. A nearly gapless cell's index can be a fifth from the others'.", "check_against_measurements": {"summary": "Against measurements on chalcogenide films and glasses, this method's mean error, and its root-mean-square error in a change, were: density 3% low and 4% (32 cases, and 1 with no value); Young's modulus 14% low and 20% (32 cases); index 7% high and 11% (18 cases); dielectric constant κ 4% high and 24% (8 cases, and 2 with no value); Tauc gap 22% low and 29% (27 cases). Over amorphous materials of all sorts, they were 1% high and 2% for 50 bond lengths, and 1% high and 13% for 53 coordination numbers. Between like materials the Tauc gap did no better than predicting no change. There were too few cases to judge dielectric constant κ. No formation energy or thermal conductivity was compared.", "properties": {"density": {"bar": "met", "least_change_taken_as_resolved": "10%"}, "Young's modulus": {"bar": "missed, with an error in a change of 20%, against a bar of 13% and 44% for predicting no change", "least_change_taken_as_resolved": "22%"}, "refractive index": {"bar": "missed, with an error in a change of 11%, against a bar of 3.5% and 22% for predicting no change", "least_change_taken_as_resolved": "13%"}, "mean bond length": {"bar": "missed, with an error in a change of 2.7% among films, against a bar of 2% and 22% for predicting no change", "least_change_taken_as_resolved": "4%"}, "mean coordination number": {"bar": "missed, with an error in a change of 13% (15% among films), against a bar of 10% and 69% for predicting no change", "least_change_taken_as_resolved": "17%"}}, "failed": {"Tauc gap, between like materials": "an error in a change of 29%, against a bar of 9% and 24% for predicting no change"}}, "atoms_in_the_cell": {"As": 8, "Se": 8, "Te": 84}, "density_g_per_cm3": 5.623, "youngs_modulus_gpa": 18.804, "mean_coordination": 2.36, "mean_bond_length_angstrom": 2.792, "formation_energy_ev_per_atom": 0.116, "bulk_modulus_gpa": 16.308, "shear_modulus_gpa": 7.189, "failures": [], "structure_from_the_learned_potential": {"cubic_cell_side_angstrom": 15.05, "positions_angstrom": {"As": [[4.97, 13.567, 5.286], [0.507, 7.564, 3.239], [4.307, 4.51, 7.706], [1.644, 6.784, 6.505], [7.105, 8.568, 1.204], [10.907, 2.155, 12.563], [6.16, 6.04, 13.501], [14.348, 13.812, 11.507]], "Se": [[6.044, 10.468, 0.148], [0.976, 4.449, 6.807], [4.933, 13.84, 2.891], [3.697, 6.813, 7.818], [2.941, 12.373, 5.782], [12.611, 14.222, 13.088], [2.436, 6.445, 4.216], [9.564, 1.234, 14.291]], "Te": [[1.636, 7.462, 13.167], [14.496, 1.211, 10.445], [4.326, 9.848, 2.944], [14.109, 13.928, 0.337], [0.5, 11.877, 8.484], [14.6, 1.889, 0.698], [6.662, 1.625, 9.857], [14.263, 7.752, 8.74], [13.673, 6.92, 4.995], [0.772, 4.519, 1.065], [1.316, 0.587, 6.506], [10.803, 2.71, 1.466], [7.119, 8.169, 9.969], [3.187, 14.844, 11.697], [12.659, 3.54, 13.991], [13.556, 0.566, 4.209], [9.828, 8.216, 4.204], [5.516, 10.234, 8.986], [12.756, 4.361, 8.386], [5.666, 7.523, 4.694], [7.881, 8.141, 6.219], [10.326, 11.347, 6.907], [3.79, 10.648, 11.226], [12.779, 9.512, 11.825], [4.085, 9.928, 5.794], [7.176, 11.109, 12.99], [3.176, 0.886, 8.466], [10.728, 5.586, 9.754], [9.376, 5.136, 6.501], [2.783, 8.222, 0.59], [8.574, 13.765, 5.054], [2.061, 0.646, 1.789], [13.544, 9.659, 5.904], [1.65, 4.094, 13.041], [10.741, 8.865, 8.187], [12.397, 6.868, 12.761], [3.643, 13.337, 14.02], [6.364, 4.73, 9.377], [12.534, 13.48, 5.713], [8.534, 12.574, 8.763], [13.747, 7.252, 0.1], [4.461, 13.328, 8.496], [3.946, 7.807, 11.671], [9.214, 4.212, 11.812], [0.785, 10.52, 0.662], [8.439, 7.714, 14.128], [8.834, 10.153, 2.517], [9.631, 9.233, 10.686], [0.641, 10.049, 4.164], [10.271, 13.918, 10.461], [8.293, 13.59, 13.688], [6.264, 13.882, 10.565], [13.676, 0.696, 7.828], [9.688, 5.545, 0.422], [4.253, 4.466, 11.502], [1.201, 1.27, 13.085], [8.597, 2.176, 3.288], [1.359, 9.523, 9.573], [11.185, 13.641, 1.618], [4.239, 2.548, 1.054], [0.272, 13.771, 3.161], [6.757, 11.639, 5.6], [14.461, 4.22, 3.544], [11.669, 8.935, 0.895], [11.786, 4.936, 2.998], [5.414, 2.081, 13.063], [7.8, 1.242, 7.374], [5.705, 1.652, 5.528], [8.664, 4.938, 3.741], [8.365, 13.746, 2.313], [13.045, 12.391, 9.684], [3.044, 12.155, 2.017], [11.3, 3.092, 6.338], [4.864, 6.075, 0.686], [11.916, 11.022, 14.094], [10.8, 1.064, 8.771], [14.828, 5.83, 10.657], [6.114, 0.01, 14.913], [1.599, 4.059, 9.25], [1.43, 11.524, 13.225], [12.023, 11.81, 3.449], [7.47, 3.803, 14.322], [3.035, 2.463, 3.664], [5.49, 4.433, 5.303]]}}, "structure_relaxed_by_dft": {"cubic_cell_side_angstrom": 15.225, "positions_angstrom": {"As": [[4.908, 13.641, 5.673], [0.627, 7.4, 3.085], [4.159, 4.611, 7.769], [1.604, 6.719, 6.401], [7.307, 8.902, 1.218], [10.764, 2.178, 12.553], [6.33, 6.428, 13.565], [14.629, 14.081, 11.632]], "Se": [[6.342, 11.032, 0.432], [1.046, 4.39, 6.872], [4.817, 14.13, 3.242], [3.679, 6.951, 7.701], [2.962, 12.202, 5.772], [12.808, 14.184, 13.171], [2.528, 6.342, 4.126], [9.457, 1.208, 14.278]], "Te": [[1.588, 7.676, 13.407], [14.525, 1.321, 10.559], [4.638, 9.852, 2.955], [14.226, 13.963, 0.249], [0.375, 12.06, 8.356], [14.921, 1.678, 0.491], [6.424, 2.04, 9.876], [14.778, 7.852, 8.704], [13.943, 6.829, 4.902], [0.932, 4.422, 1.191], [1.215, 0.386, 6.476], [10.805, 2.931, 1.219], [7.384, 8.302, 10.262], [4.099, 14.91, 12.18], [12.604, 3.508, 13.954], [13.561, 0.512, 4.262], [10.069, 8.301, 4.201], [5.699, 10.205, 9.219], [13.19, 4.656, 8.399], [5.86, 7.532, 4.51], [8.003, 8.384, 6.035], [10.873, 11.22, 7.129], [4.02, 10.712, 11.459], [13.1, 9.408, 12.054], [4.16, 9.859, 5.742], [6.953, 11.312, 13.192], [2.987, 0.604, 8.583], [11.073, 5.597, 9.92], [9.733, 5.397, 6.473], [2.902, 8.431, 0.61], [8.684, 13.867, 5.174], [2.104, 0.649, 2.139], [13.919, 9.521, 5.859], [1.519, 4.485, 13.376], [10.915, 8.643, 8.384], [12.702, 6.57, 12.637], [3.729, 13.611, 14.917], [6.156, 4.876, 9.474], [12.601, 13.601, 5.76], [8.917, 12.52, 8.563], [14.024, 6.972, 15.162], [4.472, 13.443, 8.754], [3.871, 7.763, 11.746], [9.159, 4.304, 11.892], [0.866, 10.701, 0.656], [8.464, 8.173, 14.174], [9.229, 10.282, 2.451], [9.941, 9.34, 10.839], [0.602, 9.98, 3.857], [10.123, 14.181, 10.439], [7.998, 13.934, 13.532], [6.49, 14.132, 10.811], [13.44, 0.736, 8.074], [9.744, 5.992, 0.354], [3.919, 4.625, 11.736], [1.193, 1.55, 13.36], [8.799, 1.93, 3.229], [1.535, 9.858, 9.526], [11.261, 13.894, 1.557], [3.676, 2.974, 1.429], [0.144, 13.905, 3.178], [6.833, 11.821, 5.551], [14.486, 3.881, 3.526], [11.988, 8.594, 0.907], [11.994, 4.969, 2.784], [5.324, 1.88, 13.398], [7.537, 1.251, 7.472], [5.585, 1.631, 5.531], [8.461, 4.741, 4.036], [8.464, 14.256, 2.427], [13.361, 12.564, 9.898], [3.057, 12.36, 2.331], [11.608, 3.301, 6.471], [4.973, 6.244, 0.521], [12.058, 10.722, 14.281], [10.72, 1.107, 8.699], [15.183, 5.985, 10.693], [5.692, 0.919, 0.73], [2.087, 4.074, 9.399], [1.903, 11.861, 13.548], [12.022, 12.04, 3.396], [7.733, 4.256, 14.429], [2.194, 2.196, 4.48], [5.856, 4.37, 5.072]]}}, "run_times": ["melt and quench on a learned NEP in LAMMPS, and an anneal on PET-MAD-S 1.6, 6 runs (100 atoms): 838 to 1,147 s each on 4 vCPUs (AMD EPYC).", "r²SCAN+rVV10 relaxation in VASP, 6 runs (100 atoms): 1,153 to 2,520 s each on 16 vCPUs (AMD EPYC, Intel Xeon).", "a step, with no result, 4 runs: 73 to 156 s each on 16 vCPUs (AMD EPYC, Intel Xeon).", "r²SCAN+rVV10 elastic constants in VASP, 6 runs (100 atoms): 1,135 to 2,009 s each on 16 vCPUs (AMD EPYC, Intel Xeon).", "HSE06 levels in VASP, 4 runs (100 atoms): 254 to 296 s each on 16 vCPUs (AMD EPYC, Intel Xeon).", "r²SCAN optical spectrum in VASP, 4 runs (100 atoms): 450 to 599 s each on 16 vCPUs (AMD EPYC, Intel Xeon)."]}